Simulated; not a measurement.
{"formula": "BaSrF4", "space_group": "I4_1/amd", "property": "refractive index and optical absorption", "method": {"name": "r²SCAN by independent particles, moved to HSE06's gap, without excitons, local fields, phonons or spin–orbit coupling", "program": "dft", "known_error": "In our tests on 54 crystals with direct gaps over 1.2 eV, it missed the refractive index measured below the gap by 3% on average, while Abbe numbers were about a quarter too high, and absorption near the edge was often only half the measured."}, "notes": ["The onsets rest on HSE06's gap, which is too narrow in such halides, and leave out excitons, which lower a real edge and so take back part of that error. In our tests on five, that gap lay from 1.5 eV under the measured edge of absorption to 0.3 above it.", "The remaining notes are on the crystal's structure and ground state.", "The gap of a halide in r²SCAN is typically 25 to 35% too narrow, by our tests."], "values": {"refractive_index_at_long_wavelengths": 1.49, "electronic_permittivity": 2.21, "refractive_index_at_589_nm": 1.49, "birefringence_at_long_wavelengths": 0.001, "birefringence_at_589_nm": 0.002, "abbe_number": 97, "onset_of_direct_absorption_at_1_per_μm_eV": 8.94, "onset_above_band_gap_eV": 0.18, "onset_of_direct_absorption_at_10_per_μm_eV": 9.52, "direct_absorption_at_589_nm_per_μm": 0, "efficiency_of_an_ideal_solar_cell_0.5_μm_thick_by_direct_absorption_percent": 0.0}, "structure": {"origin_choice": 2, "cell": {"a": 6.012, "c": 11.922}, "sites": [["Ba", "4a", 0, 0.75, 0.125], ["Sr", "4b", 0, 0.25, 0.375], ["F", "16f", 0.2665, 0, 0]], "relaxed_in": "r²SCAN", "starting_structure": "a calculated one from the Alexandria database"}, "ground_state": {"method": "r²SCAN", "program": "dft", "energy_above_hull_meV_per_atom": 14, "magnetic_order": "none"}, "notes_on_the_results": {"notes": ["Every transition is moved up by 1.39 eV, which makes the least direct gap 8.92 eV, as in HSE06. The band gap in HSE06 is 8.76 eV, and without phonons nothing is absorbed between the two.", "The transition across r²SCAN's least direct gap, at Γ, is allowed: its Kane energy 2|p|²/m is 4.15 eV, as a mean over polarisations (6.2 across c and 0.00 along c). That is summed over the 3 transitions within about 0.03 eV of the lowest. Another strong transition lies only 0.04 eV higher, and isn't counted.", "The polarisations' onsets lie close together: their spread, from where one reaches 1 per μm to where all do, is 0.04 eV.", "Up to 16 eV, the mean ε₂, smoothed, has peaks of 1.4 at 11.3 eV, 4.1 at 12.4 eV, 2.2 at 14.7 eV and 1.9 at 15.4 eV."]}, "run_times": {"this_property": ["HSE06 single point with band energies (12 atoms, 3×3×3 k-mesh, bands at 4 k-points): 11 s on 16 vCPUs (AMD EPYC).", "r²SCAN single point with independent-particle optics, 2 runs (12 atoms, 75 k-points): 12 s (1 k-point for the optics, 55 empty bands) and 1.8 min (73 empty bands) on 4 vCPUs (AMD EPYC).", "Together these used 11 vCPU-minutes."]}}